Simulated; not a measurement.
{"formula": "AgCuAlF6", "space_group": "P-31c", "property": "refractive index and optical absorption", "method": {"name": "r²SCAN by independent particles, moved to HSE06's gap, without excitons, local fields, phonons or spin–orbit coupling", "program": "dft", "known_error": "We have no test on magnets, and in our tests on 54 other crystals with direct gaps over 1.2 eV, it missed the refractive index measured below the gap by 3% on average."}, "notes": ["The onsets share the error of HSE06's gap. In our tests on 44 magnetic insulators of 3d metals, HSE06 missed the measured gap, mostly an edge of absorption, by 0.7 eV on average, and was usually too wide.", "Coordinates of k are in the reciprocal axes of the conventional cell.", "The remaining notes are on the crystal's structure and ground state.", "r²SCAN can choose the wrong magnetic order, or give one to a crystal that really has none."], "caution": "Some of these results are doubtful; see the notes after them.", "structure": {"cell": {"a": 5.139, "c": 10.279}, "sites": [["Ag", "2b", 0, 0, 0], ["Cu", "2c", "1/3", "2/3", 0.25], ["Al", "2d", "2/3", "1/3", 0.25], ["F", "12i", 0.0309, 0.3867, 0.6506]], "relaxed_in": "r²SCAN", "starting_structure": "a calculated one from the Alexandria database"}, "values": {"refractive_index_at_long_wavelengths": 1.51, "electronic_permittivity": 2.28, "refractive_index_at_589_nm": 1.54, "refractive_index_at_589_nm_by_polarisation": {"across c": 1.55, "along c": 1.53}, "birefringence_at_long_wavelengths": 0.055, "birefringence_at_589_nm": 0.066, "abbe_number": 17, "onset_of_direct_absorption_at_1_per_μm_eV": 3.3, "onset_above_band_gap_eV": 0.05, "onset_of_direct_absorption_at_10_per_μm_eV": 3.44, "direct_absorption_at_589_nm_per_μm": 0, "efficiency_of_an_ideal_solar_cell_0.5_μm_thick_by_direct_absorption_percent": 2.1}, "ground_state": {"method": "r²SCAN", "program": "dft", "energy_above_hull_meV_per_atom": 50, "magnetic_order": "antiferromagnetic", "kind_of_order_is_decided_in_this_method": false}, "notes_on_the_results": {"notes": ["Every transition is moved up by 2.41 eV, which makes the least direct gap 3.30 eV, as in HSE06. The band gap in HSE06 is 3.25 eV, and without phonons nothing is absorbed between the two.", "The transition across r²SCAN's least direct gap, at a point near k = (0.16, 0.17, 0.44), is forbidden or nearly so: its Kane energy 2|p|²/m is under 0.01 eV. No transition at that point up to 3.0 eV higher has a mean Kane energy of 1 eV.", "Up to 10 eV, the mean ε₂, smoothed, has 6 peaks, of which the lowest in energy and the most prominent are 1.4 at 3.7 eV, 0.35 at 4.2 eV, 0.68 at 7.5 eV and 0.59 at 8.2 eV.", "The shift exceeds the gap that it corrects, so the strength of the absorption near the edge is uncertain. Where that absorption is strong, the index is uncertain too, even at long wavelengths. In a magnet one shift for all transitions is crude, and those within an ion's own shell, which colour many such crystals, are missing. Its magnetic order, with its orbitals, has less symmetry than the given structure, and so adds to any difference between polarisations. Domains, or warmth, would average that part out.", "The order of its spins splits polarisations that the given structure makes alike, so the spread of the onsets is unsure, and the birefringence may owe something to that order.", "The remaining notes are on the crystal's structure and ground state.", "The magnetic order is undecided, since the lowest states are too close to rank with confidence.", "The gap depends on the order: in r²SCAN and on the same k-points, another state, with a net moment of 1.0 μB per formula unit, has a gap that is 0.11 eV narrower.", "A distortion to a lower symmetry strains the crystal by up to 1.7% and shifts atoms by up to 0.09 Å, which is averaged out in the structure that is given.", "Without a U, the gap in r²SCAN of a compound with moments on an open d shell can be several times too narrow."]}, "run_times": {"this_property": ["HSE06 single point with band energies (18 atoms, 30 k-points, bands at 6 k-points, spin-polarised): 95 s on 16 vCPUs (AMD EPYC).", "r²SCAN single point with independent-particle optics, 2 runs (18 atoms, 160 k-points, spin-polarised): 58 s (1 k-point for the optics, 24 empty bands) and 15 min (52 empty bands) on 16 vCPUs (AMD EPYC).", "Together these used 4.7 vCPU-hours."]}}